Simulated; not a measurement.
{"formula": "Cu3Pt4O12", "space_group": "Im-3", "property": "relaxed structure and formation energy", "method": {"name": "r²SCAN", "program": "our DFT code", "known_error": "On oxides and halides in our tests, it missed measured formation enthalpies by 0.07 eV per atom and volumes by 1% on average. Its competing phases and elements may have used any of our builds. Put on one zero, their energies agreed within 0.13 meV per atom in nine of ten, but about one magnetic run in fifty ended in another state."}, "notes": ["A learned potential took the relaxation's first steps, and DFT finished it. No distortion of lower symmetry was looked for, except any that an order of spins or orbitals brings, so the crystal may be unstable against one.", "The values with spin–orbit coupling rest on a further run, with no atom moved and the spins started along c. All the others leave it out. In our tests on six compounds, our DFT code and VASP differed by 0.01 eV per atom on average in the coupling's effect on the formation energy.", "The hull is built from a list of measured and predicted phases of these elements, in the same method. Most of those were relaxed by a learned potential and then loosely by DFT, which in a few left the potential's cell as it was.", "In our tests the cohesive energies of 22 transition metals missed by 0.4 eV per atom on average, and a compound carries its elements' errors in proportion.", "The states at the Fermi level are averaged over about 0.1 eV.", "The formation energy is relative to fcc Cu, fcc Pt and O₂ molecules.", "Our list of phases has no other structure of this formula, so none was compared.", "r²SCAN binds monovalent Cu in oxides too weakly against divalent Cu and the metal, by about 0.1 eV for each Cu atom in our test against measurement. So it makes Cu₂O unstable against CuO and Cu, though the real one is stable.", "Without a U, r²SCAN can turn an insulating oxide or halide with moments into a metal.", "r²SCAN can give a metal moments that are too large, or that the real one lacks, and can choose the wrong order."], "caution": "Some of these results are doubtful; see the notes after them.", "structure": {"cell": {"a": 7.416}, "sites": [["Cu", "6b", 0, 0.5, 0.5], ["Pt", "8c", 0.25, 0.25, 0.25], ["O", "24g", 0, 0.1791, 0.3253]], "relaxed_in": "r²SCAN", "before_relaxation": {"source": "a calculated one from the Alexandria database", "space_group": "Im-3", "cell": {"a": 7.529}, "sites": [["Cu", "6b", 0, 0.5, 0.5], ["Pt", "8c", 0.25, 0.25, 0.25], ["O", "24g", 0, 0.1813, 0.3271]]}}, "values": {"formation_energy_eV_per_atom": -0.575, "energy_above_hull_meV_per_atom": 66, "cohesive_energy_eV_per_atom": 4.18, "band_gap_eV": 0.0, "states_at_fermi_level_per_eV_per_atom": 0.31, "unenhanced_sommerfeld_coefficient_mJ_per_K2_per_mol_of_atoms": 0.74, "density_g_per_cm3": 9.47, "volume_Å3_per_atom": 10.73, "magnetic_order": "antiferromagnetic", "kind_of_order_is_decided_in_this_method": false, "net_moment_μB_per_formula_unit": 0.0, "formation_energy_with_spin_orbit_eV_per_atom": -0.598, "band_gap_with_spin_orbit_eV": 0.0, "states_at_fermi_level_with_spin_orbit_per_eV_per_atom": 0.32, "dimensions_of_bonding": 3, "is_polar": false, "nearest_neighbours_Å": {"Cu–O": 1.86, "Pt–O": 2.01}, "neighbours": {"Cu": "4 O at 1.86 Å [CuO₄ square]", "Pt": "6 O at 2.01 Å [PtO₆ octahedron, angles 85 to 95°]", "O": "1 Cu at 1.86 Å and 2 Pt at 2.01 Å"}, "shortest_distances_of_other_pairs_Å": {"Cu–Pt": 3.21, "Cu–Cu": 3.71, "Pt–Pt": 3.71}, "lowest_mixture_of_other_formulas": [{"formula": "PtO2", "space_group": "Pnnm", "share_of_atoms": 0.632, "formation_energy_eV_per_atom": -0.625, "structure_is_from": "the Materials Project"}, {"formula": "Cu3O4", "space_group": "P2_1/c", "share_of_atoms": 0.368, "formation_energy_eV_per_atom": -0.668, "structure_is_by_analogy": true}], "energy_above_that_mixture_meV_per_atom": 66}, "notes_on_the_results": {"notes": ["Through its 4 O, Cu shares corners with 8 Pt. Through its 6 O, Pt shares corners with 6 Cu and 6 Pt (Pt–O–Pt 135°).", "The magnetic order is undecided, since the lowest states are too close to rank with confidence."]}, "run_times": {"relaxation_and_ground_state": ["The learned potential PET-MAD, first guess at the structure, which DFT may not use (19 atoms): 9 s on 4 vCPUs (AMD EPYC).", "Our DFT code, r²SCAN single point, 6 runs (19 atoms): from 12 s (5×5×5 k-mesh, light settings) to 31 s (8×8×8 k-mesh) on 4 vCPUs (Intel Xeon), summing to 2.0 min.", "Our DFT code, r²SCAN single point, 7 runs (spin-polarised): from 10 s (19 atoms, 5×5×5 k-mesh, light settings) to 65 s (38 atoms, 256 k-points) on 16 vCPUs, summing to 2.5 min.", "Our DFT code, r²SCAN relaxation, 3 runs: from 14 s (19 atoms, 6×6×6 k-mesh, 6 steps) to 31 s (38 atoms, 5×5×5 k-mesh, spin-polarised, 5 steps) on 16 vCPUs (Intel Xeon), summing to 66 s.", "Our DFT code, r²SCAN single point with band energies (38 atoms, 256 k-points, bands at 48 k-points, spin-polarised): 64 s on 16 vCPUs (Intel Xeon).", "Our DFT code, r²SCAN single point with density of states (38 atoms, 54 k-points, 432-point k-mesh for the density of states, spin-polarised): 49 s on 16 vCPUs (Intel Xeon).", "Our DFT code, r²SCAN+SOC single point with density of states (38 atoms, 54 k-points, 432-point k-mesh for the density of states): 2.4 min on 16 vCPUs (Intel Xeon).", "Together these used 2.3 vCPU-hours."]}}